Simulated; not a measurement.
{"material": "amorphous Sn₄₉Al₄₀In₁₁ oxide", "nominal_atomic_percent": {"Al": 14.57, "In": 4.01, "O": 63.57, "Sn": 17.85}, "how_its_cells_were_made": "The learned potential PET-MAD-S 1.6 cooled 6 melts of about 98 atoms (starting temperature 3300 to 3800 K) at 72 to 85 K/ps, with its pressure corrected to DFT's, to 45% of their starting temperature, and then to 300 K in a few ps. VASP, in r²SCAN+rVV10 without spin, then relaxed each glass's atoms and volume at 0 K. Springs kept the hot anions from pairing. So fast a quench leaves more disorder than a real glass has, and the composition may really crystallise or unmix.", "cell": "Number 4 of 6. One cell's values scatter about the glass's.", "atoms_in_the_cell": {"Al": 14, "In": 4, "O": 61, "Sn": 17}, "structure": {"method": "A learned potential's quench, last relaxed in r²SCAN+rVV10 by our DFT code.", "cubic_cell_side_angstrom": 10.463, "positions_angstrom": {"Al": [[5.28, 3.29, 8.87], [6.28, 6.31, 2.46], [0.68, 1.86, 0.8], [7.22, 9.23, 1.48], [4.63, 9.0, 9.94], [1.64, 6.96, 0.33], [5.35, 5.9, 9.97], [2.37, 5.98, 6.52], [2.76, 2.99, 6.64], [9.81, 7.42, 6.46], [8.63, 3.07, 1.51], [9.9, 2.73, 6.65], [1.37, 0.47, 5.99], [3.11, 8.4, 4.68]], "In": [[0.8, 3.09, 3.83], [5.26, 1.19, 0.99], [0.83, 4.06, 9.2], [0.17, 10.13, 9.58]], "O": [[9.11, 8.73, 7.48], [8.17, 6.36, 2.67], [6.23, 0.12, 2.43], [8.3, 8.09, 0.49], [3.11, 1.18, 6.34], [4.82, 8.05, 5.14], [2.39, 6.71, 4.72], [10.36, 5.04, 4.15], [6.18, 8.09, 2.51], [5.12, 0.3, 5.32], [2.22, 9.28, 5.86], [9.5, 2.71, 4.96], [1.07, 2.25, 6.55], [8.98, 1.47, 7.41], [1.97, 2.84, 0.14], [6.35, 8.25, 7.66], [4.45, 2.88, 7.38], [5.93, 5.55, 8.24], [1.07, 0.16, 0.97], [10.1, 1.89, 9.82], [9.75, 4.08, 7.79], [3.63, 9.68, 3.49], [7.73, 8.8, 5.02], [8.61, 10.18, 9.56], [4.6, 5.22, 2.39], [2.07, 5.39, 10.25], [7.46, 2.01, 0.66], [2.08, 4.46, 7.4], [7.6, 0.7, 4.73], [4.21, 5.38, 6.03], [6.61, 5.89, 0.72], [6.3, 5.78, 4.23], [3.81, 10.02, 0.66], [1.88, 4.62, 2.63], [3.96, 9.63, 8.37], [5.14, 1.61, 9.44], [8.45, 6.28, 6.36], [2.97, 3.39, 4.84], [3.39, 7.13, 7.46], [10.14, 10.3, 5.45], [0.92, 7.02, 7.09], [1.4, 8.32, 9.68], [2.57, 7.43, 1.76], [7.08, 3.32, 8.69], [7.85, 3.72, 2.97], [8.52, 6.4, 9.07], [10.18, 2.42, 2.12], [6.76, 0.46, 7.7], [4.6, 4.28, 10.17], [6.29, 9.42, 10.33], [1.15, 10.35, 7.82], [8.72, 9.83, 2.27], [4.4, 7.3, 10.02], [3.84, 2.27, 2.18], [7.5, 4.07, 5.89], [0.15, 6.7, 1.32], [5.45, 2.76, 4.33], [1.74, 1.14, 4.11], [1.05, 8.74, 3.25], [9.93, 7.43, 4.66], [9.25, 4.29, 0.37]], "Sn": [[2.18, 8.65, 7.8], [6.02, 9.42, 4.09], [8.72, 6.16, 0.72], [7.74, 8.4, 9.06], [4.61, 4.58, 4.28], [7.47, 2.58, 4.54], [2.39, 9.45, 1.91], [4.8, 0.75, 7.42], [3.17, 4.12, 1.19], [5.26, 6.92, 6.78], [8.39, 5.49, 4.45], [7.91, 4.94, 7.79], [3.75, 1.43, 4.21], [8.03, 1.6, 9.22], [1.03, 6.5, 3.21], [8.28, 10.3, 6.41], [9.61, 9.24, 3.83]]}}, "density": {"method": "The volume that VASP's r²SCAN+rVV10 gave after the learned potential's quench.", "known_error": "It was 4% from the measured density (root mean square) in 45 oxide glasses and dense films.", "g_per_cm3": 5.55}, "thermal_conductivity": {"method": "Calculated by the harmonic theory of Allen and Feldman, in r²SCAN+rVV10 without spin, by our plane-wave PAW DFT code. That relaxed the cell's atoms again at its volume, to 0.003 eV/Å, and found its force constants by perturbation theory, at 500 eV and Γ. They were interpolated to 4×4×4 wavevectors, with the long-ranged forces of the Born charges. A mode's diffusivity sums its couplings to the others by the heat flux, and we gave that sum's delta function a Gaussian's standard deviation of 1.3 meV, which is four spacings of the lower half of the modes. The modes have Bose–Einstein statistics, and the structure is frozen at every temperature. Anharmonicity, the long free paths of sound waves, any electrons' heat and a film's interfaces are left out.", "known_error": "It usually reads low, and it failed its check on films. For about 55 bulk oxide glasses at room temperature, it gave a median 0.8 of the measured value, and 0.65 to 1.1 for eight in ten. About a quarter of those were measured as diffusivities, which we multiplied by our own heat capacities. For 19 oxide and nitride films the median was 0.8 too, but that range was 0.5 to 1.6, and it predicted the changes between one laboratory's films no better than assuming none. In–Zn and In–Ga–Zn oxides read 0.45 to 0.75, and no oxide of Hf or Zr could be checked. Other temperatures are nearly unchecked, and the cold values can be much lower still, as Si₃N₄'s was at 100 K.", "at_300_k_w_per_m_k": 0.838, "along_x_y_and_z_at_300_k_w_per_m_k": [0.872, 0.855, 0.786], "by_temperature_w_per_m_k": {"100 K": 0.407, "150 K": 0.57, "200 K": 0.689, "250 K": 0.775, "300 K": 0.838, "400 K": 0.917, "500 K": 0.962, "600 K": 0.989}}, "dielectric_response": {"method": "Perturbation theory in r²SCAN+rVV10 by our DFT code, on a shifted 2×2×2 mesh, with the ions' part from the harmonic modes at Γ. One soft mode can dominate that part in a cell.", "known_error": "These weren't themselves checked against measurements. In 356 oxide cells both constants were a median 2% above those of a method in VASP, whose static constant erred by about 25% against measured oxides. That one was 1.6 to 1.8 times too high for five of nine films with much La or Zr, and only 0.4 to 0.6 of the four highest measured constants, those of Nb₂O₅, SrTa₂O₆, LaLuO₃ and a bismuth borate.", "electronic_dielectric_constant": 3.8, "static_dielectric_constant": 13.7, "mean_born_charges_e": {"Al": 2.86, "In": 3.37, "O": -2.01, "Sn": 4.06}}, "run_times": ["r²SCAN+rVV10 relaxation, perturbation theory with a field and Allen–Feldman sums in our DFT code (96 atoms): 445 s on 16 vCPUs (AMD EPYC)."]}